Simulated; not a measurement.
{"formula": "LaYPtAu", "space_group": "Amm2", "property": "Mössbauer parameters", "of": {"nucleus": "197Au"}, "method": {"name": "r²SCAN", "program": "dft", "known_error": "Those of linear gold(I) were 11 to 38% too small, and those of square-planar gold(III) up to 1.9 mm/s off, most of all where the measured one is near zero."}, "notes": ["Spin–orbit coupling is left out, which can move the gradients at and beside Pt and Au. In our tests it moved some heavy elements' by next to nothing, and Bi's in Bi₂Se₃ by over half.", "The line was fitted to shifts from −1.47 to +2.45 mm/s, so one outside that range may be further off."], "structure": {"cell": {"a": 4.718, "b": 3.905, "c": 10.733}, "sites": [["La", "2a", 0, 0, 0], ["Y", "2b", 0.5, 0, 0.2748], ["Pt", "2a", 0, 0, 0.7286], ["Au", "2b", 0.5, 0, 0.5561]], "relaxed_in": "r²SCAN", "starting_structure": "a calculated one from the Alexandria database"}, "values": {"sites": {"Au": {"isomer_shift_mm_per_s": null, "quadrupole_splitting_mm_per_s": 2.15, "Vzz_1e21_V_per_m2": 20.2, "asymmetry": 0.19, "Vzz_axis": "along b"}}}, "ground_state": {"method": "r²SCAN", "program": "dft", "energy_above_hull_meV_per_atom": 37, "magnetic_order": "none"}, "notes_on_the_results": {"notes": ["The parameters are for atoms at rest. Velocities are for the γ ray of 77.3 keV. The splitting has the sign of eQVzz, for the ground level's tabulated quadrupole moment Q of +547 mb (Stone, IAEA, INDC(NDS)-0833, 2021).", "At Au the isomer shift comes out as +7.31 mm/s.", "By Löwdin's projections in the DFT code, Au's d orbitals hold 9.55 electrons, and dxy + dx²−y² − (dxz + dyz)/2 − dz² is −0.01, with z along the axis of Vzz. These counts move charge from anions to cations, so they compare only between sites with like neighbours, and to about 0.03 electron. A positive imbalance makes Vzz more positive, but uneven p orbitals, which aren't counted, often outweigh it.", "The isomer shift is against a source in Pt, from the density at the nucleus by a straight line that is fitted to the measured shifts of 12 sites. It misses those by nearly a fifth of their range, so the shift isn't given as a value."]}, "run_times": {"this_property": ["r²SCAN single point with electric field gradients (4 atoms, 10,584 k-points): 1.7 min on 16 vCPUs (Intel Xeon).", "r²SCAN single point with electric field gradients on a coarser k-mesh as a check (4 atoms, 4,320 k-points): 78 s on 4 vCPUs (Intel Xeon).", "r²SCAN single point (4 atoms, 2,240 k-points): 53 s on 4 vCPUs (AMD EPYC).", "Together these used 36 vCPU-minutes."]}}